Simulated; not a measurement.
{"step": "H2* + Br* → HBr* + H*", "face": "ScSi(010)", "about": "Part of a network of reactions for the thermal atomic layer deposition of ScSi on itself. The slab was cut from the crystal at rev-vdW-DF2's lattice (a = 3.975, b = 9.870, c = 3.658 Å), and is 7.6 Å thick, with its lowest 50% of atoms held and Sc and Si outermost. In rev-vdW-DF2 it had the lowest surface energy of 26 endings of 9 low-index faces that aren't polar, each in its smallest cell, at chemical potentials midway between those of the film's equilibria with its two neighbouring solids. In rev-vdW-DF2's tests of this slab with Cl, CO and an adatom, a finer k-mesh than the energies' moved an energy of adsorption by up to 0.01 eV (0.6%), a wider cell (where the site was the same) by 0.007 eV (0.3%), and more held layers by 0.02 eV (1.1%), where the percentages are of those energies' mean size. Its low work function can bring the program's warning of density in the vacuum, but 7.5 Å more vacuum moved the energies of HN(CH₃)₂, CH₃ and Br by at most 0.001 eV (0.1% of their binding).", "method": "Plane-wave PAW DFT in our DFT code. rev-vdW-DF2 made the structures and vibrations, from starts that learned potentials proposed, and r²SCAN+rVV10, optB88-vdW and RPBE are single points on those structures. optB88-vdW is close kin to rev-vdW-DF2, so their agreement shows little, and RPBE has no dispersion, so it binds large fragments too weakly. A star marks what is adsorbed. Each fragment is alone in its cell on a clean face, where a film that grows is crowded and rough. Energies are electronic, with no zero-point energy unless they say so. The slab is Sc32Si32, with its lowest 32 atoms held, in a cell of 1.16 nm² by 25 Å, with a dipole correction. Its k-mesh is 2×2 shifted for structures and 3×3 for energies, which are extrapolated from a Gaussian smearing of 0.2 eV. Each energy had a search for lower electronic states. rev-vdW-DF2's also tested for a magnet, and the other methods have spin only where it found one. Wavenumbers are with the slab held still, so by the reduced mass the stretch of a bond to one of its atoms is too low, by up to about half where that atom is much the lighter. Reactants and products are each at their lowest found, and apart, from runs that aren't among those timed here. For a metal complex that any cycle doses, a whole silane, H2, O2, O3 and N2O, that is only among the forms in which it lands from the gas. Atoms count as bonded within 1.22 times the sum of their covalent radii plus 0.1 Å, and hollows of different stacking aren't told apart.", "search": "The learned potential PET-MAD began 36 scans and 80 guesses with the bonds half made, and refined the lowest. DFT tried 1 of the lowest paths, and a lower one may exist. Moves between sites and conformers are taken to be faster than the step. One calculator jumped between all these structures, which is the likely cause of any warning on its trajectory's energy.", "known_errors": ["Against 15 barriers of small molecules on Ru, Rh, Ir and NiAl, derived from measurements (three are those of functionals that match molecular beams, one of them RPBE), the mean absolute error was 0.41 eV (46% of the mean size) in rev-vdW-DF2, 0.50 (55%) in r²SCAN+rVV10, 0.35 (39%) in optB88-vdW and 0.16 (18%) in RPBE. On average rev-vdW-DF2 put the 7 from the gas 0.56 eV (77%) too low, the 5 splittings on the surface 0.29 eV (31%) too low and the 3 recombinations 0.28 eV (22%) too high. In rev-vdW-DF2, 29 differences between them of over 0.2 eV (0.87 on average) were 58% off, and 86% had the right sign. So rev-vdW-DF2 missed our pass mark (0.2 eV and 25%, with differences under 50% off and 85% right in sign). RPBE met it. Trends between faces are barely tested. No measured case had a halogen, a precursor or a large ligand, or was on Mo or a silicide.", "A random 162 steps were searched again on PET-MAD alone, about three times as hard and from another seed. In rev-vdW-DF2 its top was over 0.1 eV lower (about 14% of a typical barrier) in 24, and that much higher in 11. Only 10 of the lower ones were converged saddles that lead to the products, and those were at most 0.5 eV lower.", "As a test of the program alone, VASP made r²SCAN+rVV10 single points on the same structures for 1099 steps of smaller fragments without spin. Its barriers differed from our DFT code's by a mean 0.004 eV (0.6% of their mean size), and by at most 0.03."], "outcome": "On the lowest proposed path DFT found no saddle, and its products relaxed straight back to the reactants. The path may rise further, so the barrier is a lower bound for it. The top is no stationary point: DFT relaxed it with its reacting coordinates held where PET-MAD's path was highest, and with springs on any other bond within the adsorbate that was about to part.", "reaction_energy_eV": {"rev-vdW-DF2": 2.04, "r²SCAN+rVV10": 2.19, "optB88-vdW": 2.1, "RPBE": 2.09, "range": "0.15 eV, 7% of their mean size (0.15 eV without RPBE)", "signs": "agree"}, "in_rev-vdW-DF2": {"apart": {"H2*": "H to 1 Sc (×2)", "Br*": "Br to 2 Sc", "HBr*": "Br to 2 Sc", "H*": "H to 2 Sc"}, "along_the_path": {"before": {"eV_against_the_top_on_the_structures_mesh": -2.03, "parting_H1–H2_Å": 0.77, "forming_H1–Br3_Å": 3.15, "bonded": "Br to 1 Sc"}, "top": {"eV_against_the_top_on_the_structures_mesh": 0.0, "parting_H1–H2_Å": 2.32, "forming_H1–Br3_Å": 1.45, "bonded": "H to 1 Sc; Br to 1 Sc"}}, "at_the_top": {"bonds_to_the_slab_Å": {"H2–Sc(s)": [1.92], "Br3–Sc(s)": [2.86]}, "own_bonds_Å": {"H1–Br3": 1.45}, "bader_charge_e": -0.71, "bader_charges_e": {"H1": 0.18, "H2": -0.64, "Br3": -0.25}, "work_function_eV": {"clean": 2.93, "with_it": 3.34}, "d_band_centre_of_the_bonded_atoms_when_clean_eV": 1.38, "largest_move_of_a_slab_atom_Å": 0.17, "wavenumbers_cm-1": "171i 155i 24 69 112 139 330 1245 2235", "structure_Å": "H1 0.00 0.00 2.61; H2 -1.67 1.53 2.09; Br3 1.04 -0.95 2.90; Sc(s) -1.67 1.54 0.17; Sc(s) 1.26 -1.15 0.06"}}, "run_times": ["a search for a fragment's poses with the learned potential PET-MAD (66 atoms): 114 s on 16 vCPUs (AMD EPYC).", "a search for a step's saddles with the learned potential PET-MAD (67 atoms): 676 s on 16 vCPUs (Intel Xeon).", "rev-vdW-DF2 search for a saddle and its ends in our DFT code, with the learned potential PET-MAD choosing the steps (67 atoms): 311 s on 16 vCPUs (AMD EPYC).", "rev-vdW-DF2 relaxation of a slab in our DFT code (64 atoms): 66 s on 16 vCPUs (Intel Xeon).", "rev-vdW-DF2 single point on a slab in our DFT code, with a search for lower electronic states, 3 runs (64 to 67 atoms): 26 to 242 s each on 16 vCPUs (AMD EPYC, Intel Xeon).", "r²SCAN+rVV10 single point on a slab in our DFT code, with a search for lower electronic states, 2 runs (64 to 67 atoms): 99 to 306 s each on 16 vCPUs (AMD EPYC, Intel Xeon).", "optB88-vdW single point on a slab in our DFT code, with a search for lower electronic states, 2 runs (64 to 67 atoms): 34 to 55 s each on 16 vCPUs (AMD EPYC, Intel Xeon).", "RPBE single point on a slab in our DFT code, with a search for lower electronic states, 2 runs (64 to 67 atoms): 38 to 48 s each on 16 vCPUs (Intel Xeon).", "rev-vdW-DF2 force constants of an adsorbate by finite differences in our DFT code (67 atoms): 380 s on 16 vCPUs (AMD EPYC)."]}